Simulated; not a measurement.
{"formula": "Tl2SiS3", "space_group": "P-1", "property": "Raman spectrum", "method": {"name": "harmonic modes at Γ, from force constants by displacements in r²SCAN+rVV10, and Born charges and Raman tensors by perturbation theory in r²SCAN, with Placzek's formula for a powder's areas at 532 nm and 300 K, off resonance", "program": "The DFT code, with our own scripts for the modes, their symmetries and their areas", "known_error": "In our tests on 40 insulators, half of 110 measured Raman lines were met within 1.4%, and nine in ten within 7%; the line of largest area was the one that is measured strongest in 8 of 10 crystals (whose spectra we took from memory), and no efficiency was set against a measured one."}, "notes": ["Strongest means of largest area. Widths aren't calculated, and a narrow line may stand taller.", "Only a few kinds of bond are examined in naming a mode's motion, so it may also stretch others.", "The vibrations are calculated without spin–orbit coupling, which can shift them with such heavy atoms.", "The remaining notes are on the crystal's structure and ground state.", "The gap in r²SCAN+rVV10 is typically 20 to 30% too narrow, by our tests.", "With spin–orbit coupling a gap in r²SCAN+rVV10 is usually too narrow, so it needn't be nearer the real one than the gap without."], "caution": "Some of these results are doubtful; see the notes after them.", "values": {"lines_allowed_by_symmetry": 18, "strongest_line_cm-1": 404, "strongest_line_percent_of_area": 28, "strongest_line_efficiency_1e-9_per_cm_per_sr": 1200, "total_efficiency_1e-9_per_cm_per_sr": 4300, "lines": [{"frequency_cm-1": 33, "symmetry": "Ag", "area_percent_of_strongest": null, "kinetic_energy_and_motion": "Tl 95%"}, {"frequency_cm-1": 35, "symmetry": "Ag", "area_percent_of_strongest": null, "kinetic_energy_and_motion": "Tl 99%"}, {"frequency_cm-1": 38, "symmetry": "Ag", "area_percent_of_strongest": null, "kinetic_energy_and_motion": "Tl 92%"}, {"frequency_cm-1": 41, "symmetry": "Ag", "area_percent_of_strongest": null, "kinetic_energy_and_motion": "Tl 97%"}, {"frequency_cm-1": 45, "symmetry": "Ag", "area_percent_of_strongest": null, "kinetic_energy_and_motion": "Tl 99%"}, {"frequency_cm-1": 52, "symmetry": "Ag", "area_percent_of_strongest": 54, "kinetic_energy_and_motion": "Tl 95%"}, {"frequency_cm-1": 77, "symmetry": "Ag", "area_percent_of_strongest": 25, "kinetic_energy_and_motion": "S 92%; turns Si₂S₆ groups"}, {"frequency_cm-1": 100, "symmetry": "Ag", "area_percent_of_strongest": 51, "kinetic_energy_and_motion": "S 84%; turns Si₂S₆ groups"}, {"frequency_cm-1": 115, "symmetry": "Ag", "area_percent_of_strongest": 15, "kinetic_energy_and_motion": "S 79%, Si 15%; turns Si₂S₆ groups"}, {"frequency_cm-1": 160, "symmetry": "Ag", "area_percent_of_strongest": 34, "kinetic_energy_and_motion": "S 99%; bends Si₂S₆ groups"}, {"frequency_cm-1": 175, "symmetry": "Ag", "area_percent_of_strongest": 13, "kinetic_energy_and_motion": "S 91%; bends Si₂S₆ groups"}, {"frequency_cm-1": 201, "symmetry": "Ag", "area_percent_of_strongest": 18, "kinetic_energy_and_motion": "S 80%, Si 19%; bends Si₂S₆ groups"}, {"frequency_cm-1": 228, "symmetry": "Ag", "area_percent_of_strongest": 5, "kinetic_energy_and_motion": "S 67%, Si 33%; bends Si₂S₆ groups"}, {"frequency_cm-1": 276, "symmetry": "Ag", "area_percent_of_strongest": 10, "kinetic_energy_and_motion": "S 74%, Si 26%; bends Si₂S₆ groups"}, {"frequency_cm-1": 382, "symmetry": "Ag", "area_percent_of_strongest": 7, "kinetic_energy_and_motion": "Si 54%, S 46%; stretches Si–S antisymmetrically"}, {"frequency_cm-1": 404, "symmetry": "Ag", "area_percent_of_strongest": 100, "kinetic_energy_and_motion": "S 100%; stretches Si–S symmetrically"}, {"frequency_cm-1": 552, "symmetry": "Ag", "area_percent_of_strongest": 11, "kinetic_energy_and_motion": "Si 65%, S 35%; stretches Si–S"}, {"frequency_cm-1": 565, "symmetry": "Ag", "area_percent_of_strongest": 9, "kinetic_energy_and_motion": "Si 66%, S 34%; stretches Si–S"}], "optical_modes_by_where_symmetry_allows_them": {"Raman": "18Ag", "infrared": "15Au"}, "mean_electronic_permittivity": 6.28}, "structure": {"cell": {"a": 6.549, "b": 6.681, "c": 8.328, "alpha": 68.2, "beta": 90.86, "gamma": 68.52}, "sites": [["Tl", "2i", 0.0592, 0.1115, 0.1713], ["Tl", "2i", 0.3112, 0.2574, 0.6098], ["Si", "2i", 0.4538, 0.4318, 0.1789], ["S", "2i", 0.1277, 0.5076, 0.2269], ["S", "2i", 0.2996, 0.7474, 0.5977], ["S", "2i", 0.479, 0.7511, 0.9962]], "relaxed_in": "r²SCAN+rVV10", "starting_structure": "a calculated one from the Materials Project"}, "ground_state": {"method": "r²SCAN+rVV10", "program": "dft", "energy_above_hull_meV_per_atom": 0, "magnetic_order": "none"}, "notes_on_the_results": {"notes": ["Its lines under 50 cm⁻¹ aren't counted among the strongest, in the shares or in the efficiencies. They lie close to the laser's own line, and their areas go nearly as the inverse square of an unsure frequency. As calculated, and in percent of the strongest line above 50 cm⁻¹, those areas are 36 at 33, 80 at 35, 34 at 38, 34 at 41 and 27 at 45 cm⁻¹.", "In the vibration at 404 cm⁻¹, with the largest move of an atom taken as 0.1 Å, the first-order changes of length include +0.04 to +0.08 Å for Si–S (2.08 to 2.18 Å long, and changing most at 2.18).", "For the three strongest lines above 50 cm⁻¹, the sites with at least 15% of the kinetic energy are: S3 (70%) in the Ag line at 404 cm⁻¹; Tl2 (75%) and Tl1 (21%) in the Ag line at 52 cm⁻¹; S1 (52%) and S3 (30%) in the Ag line at 100 cm⁻¹. An element's sites are numbered in the structure's order.", "With a least direct gap of only 2.39 eV in r²SCAN+rVV10, the Raman strengths are rough, and in our test a gap of 1.2 eV gave ZnO the wrong strongest line. They grow fast as a gap narrows, so any error in the gap shows in them, and a laser of 2.33 eV that is near the real gap, or above it, gives other strengths, by resonance.", "A separate calculation of its harmonic spectrum, by frozen waves, found no imaginary mode at its own wavevectors.", "The remaining notes are on the crystal's structure and ground state.", "Learned potentials relaxed some other structures of this formula and put them higher, and DFT didn't calculate them, so one may still be lower."]}, "run_times": {"this_property": ["r²SCAN+rVV10 finite-difference Γ-point phonons with their ground state (12 atoms, 48 k-points): 1.8 min on 16 vCPUs (AMD EPYC).", "r²SCAN DFPT permittivity and Born charges with their ground state (12 atoms, 48 k-points, further k-points of its own for the field's response): 36 s on 16 vCPUs (AMD EPYC).", "r²SCAN DFPT Raman tensors and χ⁽²⁾ with their ground state (12 atoms, 48 k-points, 100-point k-mesh for the density and further k-points of its own for the field's response): 2.8 min on 16 vCPUs (AMD EPYC).", "Together these used 82 vCPU-minutes."]}}